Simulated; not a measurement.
{"material": "HfO2 with Ti on 6.25% of the cation sites, as a (001) film at -2% biaxial strain", "series": ["Fluorite oxides with 2 Ti on cation sites, in a cell of 32 formula units, as a (001) film at -2% strain: the host changes", "HfO2 with 2 X on cation sites, in a cell of 32 formula units, as a (001) film at -2% strain: the element X changes", "HfO2 with 2 Ti on cation sites, in a cell of 32 formula units, as a (001) film: the strain changes", "HfO2 with n Ti on cation sites, in a cell of 32 formula units, as a (001) film at -2% strain: the number n changes"], "method": "Plane-wave PAW DFT in our DFT code, with static nuclei, in a neutral periodic cell of 32 formula units, Hf30Ti2O64. Structures were searched with the learned potential PET-MAD, which also proposed the steps, and relaxed on r²SCAN+rVV10's forces at the k-point (¼, ¼, ¼). Values in r²SCAN, PBEsol and LDA are each relaxed again in that functional, on its own lattice, and HSE06's are single points on the r²SCAN+rVV10 structures. Energies, gaps and charges are taken on four k-points that include Γ, after a search for lower electronic states, which also tries spin in the main method, and in the others if the gap is narrow. A gap is between the last filled and the first empty level there, a defect's included. The smooth cutoff is centred at 570 eV, or 510 eV in HSE06. The film is a bulk cell with no surfaces, whose plane is held at this strain from the same composition's stress-free polar phase (positive is tensile). It can stretch and shear out of that plane. The polar phase's long axis is a, its polar and spacer layers alternate along b, and its polar axis is c. Space groups are those of the pure oxides. The starting state was tested for a plateau by relaxing its atoms further, towards 0.001 eV/Å, and then its cell if they moved, and any fall of over 0.5 meV per formula unit was kept. The reversed states and any minimum on a route weren't tested so. The cations are in one fixed quasi-random arrangement. Coordinations are Hoppe's effective ones, with their weighted bond lengths. The dopants' and vacancies' sites aren't searched again in the reversed state, so it can differ in energy. Uniform reversal is a climbing elastic band on which the rows of anions along c are held in step, as is the ions' net shift along a and b. The atoms are otherwise free. A barrier is its top over the starting state. That top wasn't tested for a second unstable direction, so a lower way may lie beside it. The polarisation is half the charge that a reversal moves along c, by Berry phases. Those phases, and the images' and the reversed state's energies, are at (¼, ¼, ¼). The steepest slope is the field along c at which the band's own path would run downhill throughout. Nothing is relaxed in a field, so it only estimates the intrinsic coercive field. Real films switch by nuclei and moving walls, at lower fields. The free path holds no atoms, and its barrier depends on the cell's size. It was searched with PET-MAD, on which its way between the saddles rests. The other methods have only the saddle that is highest in the main one.", "known_errors": ["The checks against measurements give mean differences, for r²SCAN+rVV10 unless another method is named. Our marks were set beforehand. A value's is in brackets, and changes between compositions or stresses have to be within 50% of their size, with 80% going the right way.", "The polarisation by the tetragonal route, against spontaneous ones inferred from Y-doped HfO2 films: 12% off on 3 values (mark 20%). This met our marks.", "That polarisation, against √3 times the remanent one of (111) HfO2 films with Ce, Y or Zr: 2.1 times as large on 5 values (mark 20%); the changes are 46% off; 2 of 2 go the right way. This missed our marks. A remanent value counts only the part of a film that is polar and switches.", "The steepest slope of a uniform reversal's energy against its polarisation, on the route where it's least, against the coercive fields along c of (111) HfO2 films with Ce, Y or Zr: 7.7 times as large on 5 values (mark 50%). This missed our marks. Films switch by nuclei and moving walls.", "Barriers have no measured values. Other dopants weren't checked, nor the effects of vacancies or strain.", "VASP's r²SCAN+rVV10 differs by 4% on 22 barriers (of 74 meV per formula unit on average).", "In undoped crystals, on 24 barriers (of 106 meV per formula unit on average), the differences from the RPA are 5% for r²SCAN+rVV10, 7% for r²SCAN, 5% for PBEsol, 9% for LDA and 12% for HSE06.", "The free path is searched twice, the second time harder, and the lower sound one is kept. ", "Our DFT code warns that the Berry phases' mesh is coarse, but 2×2×4 k-points changed 15 polarisations by 0.3% at most.", "Another quasi-random arrangement of the dopants changed 48 uniform barriers by 11% on average, and 37 meV per formula unit at most."], "doubts": ["Some of these results are doubtful; see the notes after them."], "starting_state": {"r²SCAN+rVV10": {"a_b_c_A": [5.118, 4.899, 5.094], "angles_deg": [90.2, 90.0, 90.0], "volume_per_cation_site_A3": 31.93, "by_element": {"Ti": {"coordination": 6.4, "bond_A": 2.021, "bader_charge_e": 2.36}, "Hf": {"coordination": 6.8, "bond_A": 2.113, "bader_charge_e": 2.72}, "O": {"coordination": 3.4, "bond_A": 2.104, "bader_charge_e": -1.35}}, "mean_anion_shifts_from_fluorite_A": {"tetragonal_along_a": 0.341, "polar_along_c": 0.303, "antipolar_along_c": 0.303}, "mean_stress_in_the_plane_GPa": -10.4}, "gap_eV": {"r²SCAN+rVV10": 3.41, "HSE06": 4.71}}, "uniform_reversal": {"by the tetragonal structure": {"motion": "The threefold oxygens go back through their fluorite sites, and the same layers end polar.", "barrier_meV_per_formula_unit": {"r²SCAN+rVV10": 94.5, "r²SCAN": 92.9, "PBEsol": 86.7, "LDA": 84.9, "HSE06": 86.1}, "polarisation_uC_per_cm2": {"r²SCAN+rVV10": 61.6, "r²SCAN": 59.5, "PBEsol": 61.6, "LDA": 63.6}, "steepest_slope_as_a_field_there_and_back_MV_per_cm": {"r²SCAN+rVV10": [20.7, 21.1], "r²SCAN": [20.4], "PBEsol": [20.0, 20.2], "LDA": [20.0, 20.2]}, "reversed_state's_energy_meV_per_formula_unit": {"r²SCAN+rVV10": 2.1, "r²SCAN": 2.1, "PBEsol": 2.0, "LDA": 2.0}, "r²SCAN+rVV10": {"band": "It began as a straight one by the undistorted tetragonal structure, since a band by way of the relaxed tetragonal minimum was higher.", "anions'_mean_travel_against_the_cations_A": 0.606, "effective_charge_of_an_anion_over_that_travel_e": -2.03, "images": {"charge_switched_uC_per_cm2": [0.0, 7.4, 14.6, 22.2, 30.4, 38.0, 63.2, 85.5, 92.8, 101.1, 108.7, 115.8, 123.1], "energy_meV_per_formula_unit": [0.0, 10.8, 37.6, 67.6, 87.0, 91.7, 85.3, 94.6, 90.4, 70.7, 40.2, 13.1, 2.1], "largest_force_left_eV_per_A": 0.03}}, "top": {"r²SCAN+rVV10": {"a_b_c_A": [5.118, 4.899, 5.096], "angles_deg": [89.9, 90.0, 90.0], "volume_per_cation_site_A3": 31.94, "by_element": {"Ti": {"coordination": 5.5, "bond_A": 1.979, "bader_charge_e": 2.36}, "Hf": {"coordination": 6.5, "bond_A": 2.112, "bader_charge_e": 2.73}, "O": {"coordination": 3.2, "bond_A": 2.102, "bader_charge_e": -1.35}}, "mean_anion_shifts_from_fluorite_A": {"tetragonal_along_a": 0.276, "polar_along_c": -0.107, "antipolar_along_c": -0.066}, "mean_stress_in_the_plane_GPa": -11.3}, "gap_eV": {"r²SCAN+rVV10": 3.45, "HSE06": 4.76}}}, "with the layers changing roles": {"motion": "The spacer layers turn polar as the polar ones turn into spacers. Halfway is the Pbcn structure, or the tetragonal one where the antipolar shift vanishes.", "barrier_meV_per_formula_unit": {"r²SCAN+rVV10": 91.0, "r²SCAN": 89.0, "PBEsol": 83.5, "LDA": 81.9, "HSE06": 82.1}, "polarisation_uC_per_cm2": {"r²SCAN+rVV10": 61.5, "r²SCAN": 59.4, "PBEsol": 61.6, "LDA": 63.6}, "steepest_slope_as_a_field_there_and_back_MV_per_cm": {"r²SCAN+rVV10": [20.4, 20.4], "r²SCAN": [19.8, 20.0], "PBEsol": [19.7, 19.6], "LDA": [19.8, 20.0]}, "reversed_state's_energy_meV_per_formula_unit": {"r²SCAN+rVV10": 0.0, "r²SCAN": 0.0, "PBEsol": 0.0, "LDA": 0.0}, "antipolar_shift_near_halfway_A": {"r²SCAN+rVV10": 0.01, "r²SCAN": 0.01, "PBEsol": 0.01, "LDA": 0.01}, "r²SCAN+rVV10": {"anions'_mean_travel_against_the_cations_A": 0.605, "effective_charge_of_an_anion_over_that_travel_e": -2.03, "images": {"charge_switched_uC_per_cm2": [0.0, 7.9, 14.8, 24.1, 37.9, 48.6, 65.7, 76.5, 84.9, 98.3, 108.1, 115.2, 123.0], "energy_meV_per_formula_unit": [0.0, 12.2, 38.0, 72.4, 91.0, 87.2, 84.1, 88.0, 91.0, 74.6, 38.8, 12.2, 0.0], "largest_force_left_eV_per_A": 0.03}}, "top": {"r²SCAN+rVV10": {"a_b_c_A": [5.118, 4.899, 5.097], "angles_deg": [90.4, 89.9, 90.0], "volume_per_cation_site_A3": 31.94, "by_element": {"Ti": {"coordination": 5.4, "bond_A": 1.972, "bader_charge_e": 2.36}, "Hf": {"coordination": 6.5, "bond_A": 2.111, "bader_charge_e": 2.73}, "O": {"coordination": 3.2, "bond_A": 2.101, "bader_charge_e": -1.35}}, "mean_anion_shifts_from_fluorite_A": {"tetragonal_along_a": 0.277, "polar_along_c": 0.106, "antipolar_along_c": 0.073}, "mean_stress_in_the_plane_GPa": -11.5}, "gap_eV": {"r²SCAN+rVV10": 3.5, "HSE06": 4.81}}}, "across the cation planes": {"motion": "The threefold oxygens go on through a plane of cations, by the Pbcm structure. That moves charge the opposite way to the other two routes.", "barrier_meV_per_formula_unit": {"r²SCAN+rVV10": 131.3, "r²SCAN": 143.6, "PBEsol": 130.1, "LDA": 127.6, "HSE06": 149.3}, "polarisation_uC_per_cm2": {"r²SCAN+rVV10": 66.3, "r²SCAN": 67.6, "PBEsol": 66.3, "LDA": 66.6}, "steepest_slope_as_a_field_there_and_back_MV_per_cm": {"r²SCAN+rVV10": [19.1, 19.0], "r²SCAN": [19.8, 19.8], "PBEsol": [19.7, 19.4], "LDA": [20.7, 20.5]}, "reversed_state's_energy_meV_per_formula_unit": {"r²SCAN+rVV10": 0.1, "r²SCAN": 0.1, "PBEsol": 0.1, "LDA": 0.2}, "r²SCAN+rVV10": {"anions'_mean_travel_against_the_cations_A": 0.669, "effective_charge_of_an_anion_over_that_travel_e": -1.98, "images": {"charge_switched_uC_per_cm2": [0.0, 8.3, 21.6, 36.7, 55.5, 64.7, 77.0, 95.5, 110.8, 124.3, 132.6], "energy_meV_per_formula_unit": [0.0, 11.4, 55.6, 107.4, 131.5, 126.3, 130.9, 108.0, 56.0, 11.3, 0.1], "largest_force_left_eV_per_A": 0.06}}, "top": {"r²SCAN+rVV10": {"a_b_c_A": [5.118, 4.899, 5.061], "volume_per_cation_site_A3": 31.72, "by_element": {"Ti": {"coordination": 5.7, "bond_A": 1.986, "bader_charge_e": 2.34}, "Hf": {"coordination": 6.4, "bond_A": 2.112, "bader_charge_e": 2.71}, "O": {"coordination": 3.2, "bond_A": 2.094, "bader_charge_e": -1.35}}, "mean_anion_shifts_from_fluorite_A": {"tetragonal_along_a": 0.39, "polar_along_c": 0.582, "antipolar_along_c": 0.589}, "mean_stress_in_the_plane_GPa": -5.2}, "gap_eV": {"r²SCAN+rVV10": 3.46, "HSE06": 4.75}}}}, "easiest_uniform_route": {"r²SCAN+rVV10": "with the layers changing roles", "r²SCAN": "with the layers changing roles", "PBEsol": "with the layers changing roles", "LDA": "with the layers changing roles", "HSE06": "with the layers changing roles"}, "lowest_free_path_found": {"search": "PET-MAD relaxed 14 paths, towards 3 reversed states. The one that was kept, by its r²SCAN+rVV10 top, began as the route across the cation planes, taken by single rows of oxygen. It has 5 high summits in PET-MAD, of which r²SCAN+rVV10 refined 1.", "barrier_meV_per_formula_unit": {"r²SCAN+rVV10": 31.9, "r²SCAN": 31.8, "PBEsol": 29.0, "LDA": 31.9, "HSE06": 33.9}, "PET-MAD": {"deepest_well_on_the_way_under_both_polar_states_meV_per_formula_unit": 58}, "r²SCAN+rVV10": {"barrier_eV_per_cell": 1.02, "barrier_over_the_lowest_uniform_one": 0.35, "rows_of_oxygen_at_the_top": {"under a fifth of the way": 0, "on their way": 4, "over four fifths of the way": 4}}, "top": {"r²SCAN+rVV10": {"a_b_c_A": [5.118, 4.899, 5.115], "angles_deg": [92.4, 90.0, 90.0], "volume_per_cation_site_A3": 32.03, "by_element": {"Ti": {"coordination": 6.4, "bond_A": 2.021, "bader_charge_e": 2.36}, "Hf": {"coordination": 6.7, "bond_A": 2.109, "bader_charge_e": 2.72}, "O": {"coordination": 3.3, "bond_A": 2.099, "bader_charge_e": -1.35}}, "mean_anion_shifts_from_fluorite_A": {"tetragonal_along_a": 0.311, "polar_along_c": 0.856, "antipolar_along_c": 0.853}, "mean_stress_in_the_plane_GPa": -9.4}, "gap_eV": {"r²SCAN+rVV10": 3.45, "HSE06": 4.75}}}, "changes": {"from": "HfO2 with Ti on 6.25% of the cation sites, as a (001) film at 0% biaxial strain", "the barrier to uniform reversal by the tetragonal structure, in meV per formula unit": {"r²SCAN+rVV10": 19.4, "LDA": 10.7, "HSE06": 20.8, "methods_agree_on_the_sign": "yes"}, "the barrier to uniform reversal with the layers changing roles, in meV per formula unit": "Not compared, as the two cases' bands pass by different structures halfway.", "the barrier to uniform reversal across the cation planes, in meV per formula unit": {"r²SCAN+rVV10": -23.9, "r²SCAN": -25.9, "PBEsol": -26.2, "LDA": -24.1, "HSE06": -34.3, "methods_agree_on_the_sign": "yes"}, "the barrier on the lowest free path found, in meV per formula unit": {"r²SCAN+rVV10": -4.1, "r²SCAN": -5.0, "PBEsol": -3.4, "LDA": -2.5, "methods_agree_on_the_sign": "yes"}, "the polarisation that reverses by the tetragonal structure, in μC/cm²": {"r²SCAN+rVV10": 7.6, "r²SCAN": 8.1, "PBEsol": 7.0, "LDA": 6.0, "methods_agree_on_the_sign": "yes"}, "the polarisation that reverses across the cation planes, in μC/cm²": {"r²SCAN+rVV10": -2.5, "r²SCAN": -3.2, "PBEsol": -2.1, "LDA": -0.9, "methods_agree_on_the_sign": "yes"}}, "r²SCAN+rVV10_structure_at_the_top_with_the_layers_changing_roles": {"cell_A": [[10.235, 0.0, 0.0], [0.0, 9.797, 0.0], [0.024, -0.064, 10.194]], "fractional_positions": {"Ti": "0.0106 0.0017 0.0072; 0.2390 0.5041 0.2605", "Hf": "0.0073 0.0037 0.5131; 0.9926 0.2414 0.2564; 0.9943 0.2495 0.7651; 0.0074 0.5026 0.0125; 0.0078 0.5035 0.5116; 0.9937 0.7474 0.2609; 0.9955 0.7508 0.7651; 0.2410 0.0057 0.2616; 0.2445 0.0021 0.7630; 0.2540 0.2526 0.0178; 0.2571 0.2486 0.5109; 0.2442 0.5027 0.7628; 0.2554 0.7507 0.0157; 0.2562 0.7425 0.5076; 0.5023 0.0035 0.0155; 0.5045 0.9999 0.5136; 0.4997 0.2472 0.2665; 0.4929 0.2495 0.7636; 0.5031 0.5057 0.0140; 0.5059 0.4984 0.5146; 0.4966 0.7451 0.2636; 0.4933 0.7482 0.7618; 0.7463 0.9982 0.2638; 0.7445 0.0053 0.7630; 0.7512 0.2469 0.0107; 0.7585 0.2469 0.5136; 0.7462 0.5006 0.2624; 0.7465 0.5032 0.7654; 0.7516 0.7507 0.0142; 0.7563 0.7465 0.5143", "O": "0.1447 0.1339 0.1406; 0.1061 0.1376 0.3912; 0.1464 0.1353 0.6428; 0.0973 0.1281 0.8960; 0.0928 0.3869 0.1563; 0.1691 0.3963 0.4018; 0.0948 0.3869 0.6538; 0.1518 0.3817 0.9021; 0.1495 0.6298 0.1452; 0.1040 0.6362 0.3908; 0.1459 0.6351 0.6419; 0.1051 0.6331 0.8922; 0.0885 0.8872 0.1464; 0.1575 0.8878 0.4039; 0.0921 0.8899 0.6575; 0.1555 0.8875 0.9066; 0.3947 0.1289 0.1402; 0.3554 0.1092 0.3921; 0.3954 0.1180 0.6421; 0.3497 0.1211 0.8932; 0.3376 0.3786 0.1612; 0.4156 0.3508 0.4137; 0.3451 0.3668 0.6528; 0.4020 0.3683 0.9041; 0.3950 0.6259 0.1389; 0.3500 0.6035 0.3850; 0.3950 0.6179 0.6396; 0.3531 0.6198 0.8918; 0.3453 0.8735 0.1532; 0.4084 0.8533 0.4092; 0.3420 0.8638 0.6532; 0.4049 0.8671 0.9032; 0.6478 0.1297 0.1414; 0.6065 0.1282 0.3906; 0.6453 0.1334 0.6404; 0.6004 0.1336 0.8917; 0.5912 0.3855 0.1545; 0.6604 0.3829 0.4044; 0.5956 0.3866 0.6574; 0.6532 0.3873 0.9058; 0.6462 0.6299 0.1403; 0.6040 0.6281 0.3904; 0.6462 0.6326 0.6419; 0.6030 0.6345 0.8915; 0.5926 0.8842 0.1539; 0.6560 0.8823 0.4052; 0.5935 0.8866 0.6566; 0.6572 0.8894 0.9064; 0.9013 0.1004 0.1355; 0.8566 0.1170 0.3900; 0.8961 0.1182 0.6419; 0.8523 0.1253 0.8882; 0.8412 0.3525 0.1580; 0.9134 0.3620 0.4043; 0.8452 0.3653 0.6545; 0.9007 0.3735 0.9023; 0.8966 0.6085 0.1434; 0.8548 0.6164 0.3919; 0.8974 0.6186 0.6420; 0.8550 0.6282 0.8902; 0.8377 0.8503 0.1630; 0.9073 0.8656 0.4037; 0.8440 0.8651 0.6553; 0.9108 0.8774 0.9101"}}, "notes_on_the_results": {"doubts": ["In PET-MAD the free path passes through a structure 58 meV per formula unit below both polar states. The barrier that is given counts from the start, and the climb out of that structure is larger."]}, "run_times": ["tighter r²SCAN+rVV10 relaxations of the phases in our DFT code, 7 runs (96 atoms): 90 to 261 s each on 8 vCPUs (Intel Xeon).", "one route's r²SCAN+rVV10 relaxations and elastic bands in our DFT code, with starts and steps from PET-MAD, 4 runs (96 atoms): 586 to 1,177 s each on 8 vCPUs (AMD EPYC, Intel Xeon).", "a search for paths with PET-MAD, and its r²SCAN+rVV10 saddles in our DFT code, 2 runs (96 atoms): 941 to 1,490 s each on 16 vCPUs (Intel Xeon).", "r²SCAN+rVV10 single points in our DFT code, with a search for lower electronic states and Bader charges (96 atoms): 5,206 s on 8 vCPUs (Intel Xeon).", "the phases, bands and saddle relaxed again in r²SCAN, in our DFT code, with steps from PET-MAD (96 atoms): 2,523 s on 8 vCPUs (Intel Xeon).", "tighter r²SCAN relaxations of the phases in our DFT code (96 atoms): 865 s on 8 vCPUs (Intel Xeon).", "r²SCAN single points in our DFT code, with a search for lower electronic states (96 atoms): 967 s on 8 vCPUs (AMD EPYC).", "the phases, bands and saddle relaxed again in PBEsol, in our DFT code, with steps from PET-MAD (96 atoms): 4,490 s on 8 vCPUs (Intel Xeon).", "tighter PBEsol relaxations of the phases in our DFT code (96 atoms): 262 s on 8 vCPUs (AMD EPYC).", "PBEsol single points in our DFT code, with a search for lower electronic states (96 atoms): 318 s on 8 vCPUs (Intel Xeon).", "the phases, bands and saddle relaxed again in LDA, in our DFT code, with steps from PET-MAD (96 atoms): 1,626 s on 8 vCPUs (Intel Xeon).", "tighter LDA relaxations of the phases in our DFT code (96 atoms): 242 s on 8 vCPUs (Intel Xeon).", "LDA single points in our DFT code, with a search for lower electronic states (96 atoms): 275 s on 8 vCPUs (AMD EPYC).", "HSE06 single points in our DFT code, with a search for lower electronic states (96 atoms): 4,693 s on 16 vCPUs (AMD EPYC).", "r²SCAN+rVV10 single points in our DFT code, with a search for lower electronic states and Berry phases (96 atoms): 3,645 s on 8 vCPUs (Intel Xeon).", "r²SCAN single points in our DFT code, with a search for lower electronic states and Berry phases (96 atoms): 2,522 s on 8 vCPUs (AMD EPYC).", "PBEsol single points in our DFT code, with a search for lower electronic states and Berry phases (96 atoms): 650 s on 8 vCPUs (Intel Xeon).", "LDA single points in our DFT code, with a search for lower electronic states and Berry phases (96 atoms): 1,493 s on 8 vCPUs (Intel Xeon)."]}